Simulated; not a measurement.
{"material": "amorphous Zr₀.₆Ga₀.₄O₁.₁N₀.₄₇ on 4H-SiC", "family": "amorphous insulators on GaN and silicon carbide", "design": {"channel": "4H-SiC", "host": "Zr", "guest": "Ga", "share": 0.4, "nitrogen": 0.3}, "what": "one periodic stack of amorphous Zr₀.₆Ga₀.₄O₁.₁N₀.₄₇ and 4H-SiC(0001), with two interfaces", "formula": "Ga16Zr24C120H24N22O51Si120", "method": "Quenched from the melt with the learned potential PET-MAD, and partly relaxed in r²SCAN with the channel's inner planes held. The barriers use this stack's line-up, HSE06 edges for the channel, and dielectric-dependent PBE0 edges for the vibrating glass. The channel is two mirrored halves, whose backs are capped with hydrogen and face each other across a gap.", "check_against_measurements": {"summary": "Barriers for holes were compared with 18 photoemission values from three groups, mostly of simple oxides on GaN. A change of insulator within one group's values was 0.63 eV off, against 1.03 eV for predicting no change, but among the metal oxides alone it was hardly better than predicting no change. Barriers for electrons failed the same check (1.6 eV off, no better than no change), and oxynitrides, the interface's own dipole and the other properties are unchecked.", "properties": {"barrier for holes": {"bar": "missed, with an error in a change of 0.63 eV, where 0.5 was allowed and predicting no change gives 1.03", "least_change_taken_as_resolved": "0.65 eV"}}, "failed": {"barrier for electrons": "an error in a change of 1.63 eV, against a bar of 0.50 and 1.60 for predicting no change"}}, "known_limit": "Against 12 measured cases on GaN and SiC, ten of this method's conduction edges were within about 0.8 eV, as often high as low. MgO's was about 3 eV too low, and that of an oxide of Al and Ti 1.5 eV too high. So a change in the barrier for electrons between insulators was no better than predicting none.", "caveats": ["By our own rule, a cell is partly crystallised if its cations' strongest Bragg peak is over half a perfect crystal's. Glassy ones have 0.15 to 0.4 of it, and some lie between.", "The hybrid's gaps of these glasses can miss those of real films by about 2 eV either way. Silica's is 9.9 eV against a measured 8.9 (Afanas'ev and Stesmans, 2000), and MgO's barriers on GaN are 2.3 eV for holes and 0.1 for electrons, against a measured 1.2 and 2.8 (Supardan and colleagues, 2019)."], "quench_ps": 13.8, "partly_crystallised": false, "strongest_bragg_peak_of_the_cations": 0.383, "barriers_ev": {"electrons": 0.016, "holes": 0.91}, "r2scan_gap_at_one_k_point_ev": 2.72, "largest_force_left_ev_angstrom": 0.034, "structure_from_learned_potential": {"lattice_angstrom": [[9.228, 5.328, 0.0], [-9.228, 5.328, 0.0], [0.0, 0.0, 43.805]], "sites_fractional": [["Si", 0.9979, 0.504, 0.6248], ["Si", 0.1641, 0.8345, 0.6246], ["Si", 0.9981, 0.0009, 0.6266], ["Si", 0.1605, 0.3311, 0.6266], ["Si", 0.3344, 0.6685, 0.6263], ["Si", 0.3302, 0.1664, 0.6253], ["Si", 0.4986, 0.4994, 0.6257], ["Si", 0.6646, 0.835, 0.6255], ["Si", 0.4996, 0.0044, 0.6249], ["Si", 0.6695, 0.3348, 0.6268], ["Si", 0.8281, 0.6665, 0.6289], ["Si", 0.8295, 0.1671, 0.6252], ["C", 0.1676, 0.6688, 0.6116], ["C", 0.3302, 0.0006, 0.611], ["C", 0.1637, 0.1665, 0.6114], ["C", 0.3306, 0.4988, 0.6122], ["C", 0.4983, 0.8349, 0.6114], ["C", 0.5, 0.3325, 0.6124], ["C", 0.6648, 0.6666, 0.6121], ["C", 0.8332, 0.0016, 0.6118], ["C", 0.6668, 0.1695, 0.6107], ["C", 0.8313, 0.5033, 0.6118], ["C", 0.995, 0.8326, 0.6124], ["C", 0.9971, 0.3351, 0.6115], ["Si", 0.1671, 0.6671, 0.5681], ["Si", 0.3326, 0.0001, 0.5679], ["Si", 0.1659, 0.1665, 0.5683], ["Si", 0.3328, 0.4997, 0.5686], ["Si", 0.4995, 0.8333, 0.5682], ["Si", 0.5002, 0.3331, 0.5685], ["Si", 0.6667, 0.6664, 0.5686], ["Si", 0.8336, 0.0003, 0.5683], ["Si", 0.667, 0.1676, 0.568], ["Si", 0.8327, 0.5008, 0.5685], ["Si", 0.9984, 0.8329, 0.5686], ["Si", 0.9994, 0.3336, 0.5682], ["C", 0.1667, 0.5, 0.5539], ["C", 0.3333, 0.8333, 0.5539], ["C", 0.1667, 1.0, 0.5539], ["C", 0.3333, 0.3333, 0.5539], ["C", 0.5, 0.6667, 0.5539], ["C", 0.5, 0.1667, 0.5539], ["C", 0.6667, 0.5, 0.5539], ["C", 0.8333, 0.8333, 0.5539], ["C", 0.6667, 1.0, 0.5539], ["C", 0.8333, 0.3333, 0.5539], ["C", 0.0, 0.6667, 0.5539], ["C", 0.0, 0.1667, 0.5539], ["Si", 0.1667, 0.5, 0.5106], ["Si", 0.3333, 0.8333, 0.5106], ["Si", 0.1667, 1.0, 0.5106], ["Si", 0.3333, 0.3333, 0.5106], ["Si", 0.5, 0.6667, 0.5106], ["Si", 0.5, 0.1667, 0.5106], ["Si", 0.6667, 0.5, 0.5106], ["Si", 0.8333, 0.8333, 0.5106], ["Si", 0.6667, 1.0, 0.5106], ["Si", 0.8333, 0.3333, 0.5106], ["Si", 0.0, 0.6667, 0.5106], ["Si", 0.0, 0.1667, 0.5106], ["C", 0.1667, 0.6667, 0.4962], ["C", 0.3333, 0.0, 0.4962], ["C", 0.1667, 0.1667, 0.4962], ["C", 0.3333, 0.5, 0.4962], ["C", 0.5, 0.8333, 0.4962], ["C", 0.5, 0.3333, 0.4962], ["C", 0.6667, 0.6667, 0.4962], ["C", 0.8333, 0.0, 0.4962], ["C", 0.6667, 0.1667, 0.4962], ["C", 0.8333, 0.5, 0.4962], ["C", 0.0, 0.8333, 0.4962], ["C", 0.0, 0.3333, 0.4962], ["Si", 0.1667, 0.6667, 0.4531], ["Si", 0.3333, 0.0, 0.4531], ["Si", 0.1667, 0.1667, 0.4531], ["Si", 0.3333, 0.5, 0.4531], ["Si", 0.5, 0.8333, 0.4531], ["Si", 0.5, 0.3333, 0.4531], ["Si", 0.6667, 0.6667, 0.4531], ["Si", 0.8333, 0.0, 0.4531], ["Si", 0.6667, 0.1667, 0.4531], ["Si", 0.8333, 0.5, 0.4531], ["Si", 0.0, 0.8333, 0.4531], ["Si", 0.0, 0.3333, 0.4531], ["C", 1.0, 0.5, 0.4389], ["C", 0.1667, 0.8333, 0.4389], ["C", 0.0, 0.0, 0.4389], ["C", 0.1667, 0.3333, 0.4389], ["C", 0.3333, 0.6667, 0.4389], ["C", 0.3333, 0.1667, 0.4389], ["C", 0.5, 0.5, 0.4389], ["C", 0.6667, 0.8333, 0.4389], ["C", 0.5, 1.0, 0.4389], ["C", 0.6667, 0.3333, 0.4389], ["C", 0.8333, 0.6667, 0.4389], ["C", 0.8333, 0.1667, 0.4389], ["Si", 1.0, 0.5, 0.3957], ["Si", 0.1667, 0.8333, 0.3957], ["Si", 0.0, 0.0, 0.3957], ["Si", 0.1667, 0.3333, 0.3957], ["Si", 0.3333, 0.6667, 0.3957], ["Si", 0.3333, 0.1667, 0.3957], ["Si", 0.5, 0.5, 0.3957], ["Si", 0.6667, 0.8333, 0.3957], ["Si", 0.5, 1.0, 0.3957], ["Si", 0.6667, 0.3333, 0.3957], ["Si", 0.8333, 0.6667, 0.3957], ["Si", 0.8333, 0.1667, 0.3957], ["C", 0.1667, 0.6667, 0.3813], ["C", 0.3333, 0.0, 0.3813], ["C", 0.1667, 0.1667, 0.3813], ["C", 0.3333, 0.5, 0.3813], ["C", 0.5, 0.8333, 0.3813], ["C", 0.5, 0.3333, 0.3813], ["C", 0.6667, 0.6667, 0.3813], ["C", 0.8333, 0.0, 0.3813], ["C", 0.6667, 0.1667, 0.3813], ["C", 0.8333, 0.5, 0.3813], ["C", 0.0, 0.8333, 0.3813], ["C", 0.0, 0.3333, 0.3813], ["H", 0.1667, 0.6667, 0.3569], ["H", 0.3333, 0.0, 0.3569], ["H", 0.1667, 0.1667, 0.3569], ["H", 0.3333, 0.5, 0.3569], ["H", 0.5, 0.8333, 0.3569], ["H", 0.5, 0.3333, 0.3569], ["H", 0.6667, 0.6667, 0.3569], ["H", 0.8333, 0.0, 0.3569], ["H", 0.6667, 0.1667, 0.3569], ["H", 0.8333, 0.5, 0.3569], ["H", 0.0, 0.8333, 0.3569], ["H", 0.0, 0.3333, 0.3569], ["Si", 0.9989, 0.4979, 0.9995], ["Si", 0.1681, 0.8337, 0.0011], ["Si", 0.0039, 0.0009, 0.9994], ["Si", 0.1677, 0.333, 0.0009], ["Si", 0.3353, 0.67, 0.0006], ["Si", 0.3365, 0.1716, 0.0013], ["Si", 0.4988, 0.5017, 0.9994], ["Si", 0.6673, 0.8358, 0.9986], ["Si", 0.5025, 0.0042, 0.9991], ["Si", 0.6649, 0.3386, 0.9974], ["Si", 0.8363, 0.6676, 0.9999], ["Si", 0.8357, 0.1692, 0.9992], ["C", 0.1668, 0.6662, 0.0141], ["C", 0.3349, 0.0021, 0.014], ["C", 0.1684, 0.1676, 0.0149], ["C", 0.3343, 0.5026, 0.0142], ["C", 0.5016, 0.8362, 0.014], ["C", 0.5014, 0.3378, 0.0144], ["C", 0.6677, 0.6684, 0.013], ["C", 0.8347, 0.0014, 0.0134], ["C", 0.6687, 0.1718, 0.013], ["C", 0.8335, 0.5003, 0.0137], ["C", 0.0013, 0.8332, 0.0147], ["C", 0.0004, 0.3334, 0.0143], ["Si", 0.1664, 0.6663, 0.0575], ["Si", 0.3338, 0.0004, 0.0575], ["Si", 0.1667, 0.1666, 0.0577], ["Si", 0.3337, 0.5005, 0.0575], ["Si", 0.5007, 0.8341, 0.0573], ["Si", 0.5007, 0.3344, 0.0574], ["Si", 0.6669, 0.6671, 0.057], ["Si", 0.8333, 0.0002, 0.0569], ["Si", 0.6673, 0.168, 0.0567], ["Si", 0.8331, 0.4997, 0.057], ["Si", 0.0, 0.8331, 0.0576], ["Si", 0.9995, 0.333, 0.0574], ["C", 0.1667, 0.5, 0.0717], ["C", 0.3333, 0.8333, 0.0717], ["C", 0.1667, 1.0, 0.0717], ["C", 0.3333, 0.3333, 0.0717], ["C", 0.5, 0.6667, 0.0717], ["C", 0.5, 0.1667, 0.0717], ["C", 0.6667, 0.5, 0.0717], ["C", 0.8333, 0.8333, 0.0717], ["C", 0.6667, 1.0, 0.0717], ["C", 0.8333, 0.3333, 0.0717], ["C", 0.0, 0.6667, 0.0717], ["C", 0.0, 0.1667, 0.0717], ["Si", 0.1667, 0.5, 0.115], ["Si", 0.3333, 0.8333, 0.115], ["Si", 0.1667, 1.0, 0.115], ["Si", 0.3333, 0.3333, 0.115], ["Si", 0.5, 0.6667, 0.115], ["Si", 0.5, 0.1667, 0.115], ["Si", 0.6667, 0.5, 0.115], ["Si", 0.8333, 0.8333, 0.115], ["Si", 0.6667, 1.0, 0.115], ["Si", 0.8333, 0.3333, 0.115], ["Si", 0.0, 0.6667, 0.115], ["Si", 0.0, 0.1667, 0.115], ["C", 0.1667, 0.6667, 0.1294], ["C", 0.3333, 0.0, 0.1294], ["C", 0.1667, 0.1667, 0.1294], ["C", 0.3333, 0.5, 0.1294], ["C", 0.5, 0.8333, 0.1294], ["C", 0.5, 0.3333, 0.1294], ["C", 0.6667, 0.6667, 0.1294], ["C", 0.8333, 0.0, 0.1294], ["C", 0.6667, 0.1667, 0.1294], ["C", 0.8333, 0.5, 0.1294], ["C", 0.0, 0.8333, 0.1294], ["C", 0.0, 0.3333, 0.1294], ["Si", 0.1667, 0.6667, 0.1724], ["Si", 0.3333, 0.0, 0.1724], ["Si", 0.1667, 0.1667, 0.1724], ["Si", 0.3333, 0.5, 0.1724], ["Si", 0.5, 0.8333, 0.1724], ["Si", 0.5, 0.3333, 0.1724], ["Si", 0.6667, 0.6667, 0.1724], ["Si", 0.8333, 0.0, 0.1724], ["Si", 0.6667, 0.1667, 0.1724], ["Si", 0.8333, 0.5, 0.1724], ["Si", 0.0, 0.8333, 0.1724], ["Si", 0.0, 0.3333, 0.1724], ["C", 1.0, 0.5, 0.1867], ["C", 0.1667, 0.8333, 0.1867], ["C", 0.0, 0.0, 0.1867], ["C", 0.1667, 0.3333, 0.1867], ["C", 0.3333, 0.6667, 0.1867], ["C", 0.3333, 0.1667, 0.1867], ["C", 0.5, 0.5, 0.1867], ["C", 0.6667, 0.8333, 0.1867], ["C", 0.5, 1.0, 0.1867], ["C", 0.6667, 0.3333, 0.1867], ["C", 0.8333, 0.6667, 0.1867], ["C", 0.8333, 0.1667, 0.1867], ["Si", 1.0, 0.5, 0.2299], ["Si", 0.1667, 0.8333, 0.2299], ["Si", 0.0, 0.0, 0.2299], ["Si", 0.1667, 0.3333, 0.2299], ["Si", 0.3333, 0.6667, 0.2299], ["Si", 0.3333, 0.1667, 0.2299], ["Si", 0.5, 0.5, 0.2299], ["Si", 0.6667, 0.8333, 0.2299], ["Si", 0.5, 1.0, 0.2299], ["Si", 0.6667, 0.3333, 0.2299], ["Si", 0.8333, 0.6667, 0.2299], ["Si", 0.8333, 0.1667, 0.2299], ["C", 0.1667, 0.6667, 0.2443], ["C", 0.3333, 0.0, 0.2443], ["C", 0.1667, 0.1667, 0.2443], ["C", 0.3333, 0.5, 0.2443], ["C", 0.5, 0.8333, 0.2443], ["C", 0.5, 0.3333, 0.2443], ["C", 0.6667, 0.6667, 0.2443], ["C", 0.8333, 0.0, 0.2443], ["C", 0.6667, 0.1667, 0.2443], ["C", 0.8333, 0.5, 0.2443], ["C", 0.0, 0.8333, 0.2443], ["C", 0.0, 0.3333, 0.2443], ["H", 0.1667, 0.6667, 0.2687], ["H", 0.3333, 0.0, 0.2687], ["H", 0.1667, 0.1667, 0.2687], ["H", 0.3333, 0.5, 0.2687], ["H", 0.5, 0.8333, 0.2687], ["H", 0.5, 0.3333, 0.2687], ["H", 0.6667, 0.6667, 0.2687], ["H", 0.8333, 0.0, 0.2687], ["H", 0.6667, 0.1667, 0.2687], ["H", 0.8333, 0.5, 0.2687], ["H", 0.0, 0.8333, 0.2687], ["H", 0.0, 0.3333, 0.2687], ["O", 0.3341, 0.6759, 0.962], ["N", 0.6368, 0.7125, 0.8398], ["Zr", 0.8509, 0.8344, 0.9345], ["Ga", 0.6562, 0.5534, 0.695], ["N", 0.511, 0.8871, 0.7158], ["N", 0.4391, 0.7387, 0.7687], ["Zr", 0.434, 0.5521, 0.7563], ["Zr", 0.66, 0.9208, 0.7501], ["Zr", 0.9163, 0.0156, 0.81], ["Ga", 0.8358, 0.8381, 0.7055], ["Ga", 0.0992, 0.8616, 0.809], ["O", 0.9907, 0.1972, 0.8937], ["Zr", 0.1926, 0.0264, 0.7493], ["O", 0.6837, 0.341, 0.6644], ["O", 0.6241, 0.3562, 0.8966], ["N", 0.6625, 0.8365, 0.9583], ["N", 0.3998, 0.8255, 0.8419], ["N", 0.908, 0.6977, 0.7964], ["O", 0.9561, 0.9421, 0.8482], ["O", 0.5075, 0.5186, 0.9028], ["O", 0.5916, 0.0148, 0.7847], ["Zr", 0.4786, 0.3416, 0.9287], ["O", 0.509, 0.3951, 0.7182], ["O", 0.4598, 0.3624, 0.8341], ["Ga", 0.6706, 0.6287, 0.875], ["Ga", 0.7169, 0.677, 0.8039], ["Ga", 0.7293, 0.1784, 0.8067], ["O", 0.7589, 0.0401, 0.8402], ["O", 0.2612, 0.0925, 0.8454], ["N", 0.0316, 0.9345, 0.9038], ["O", 0.7711, 0.5508, 0.8488], ["N", 0.8343, 0.3326, 0.8377], ["O", 0.1647, 0.3288, 0.9639], ["Zr", 0.2901, 0.2472, 0.8068], ["Zr", 0.0421, 0.3394, 0.9313], ["Ga", 0.1747, 0.9976, 0.6867], ["O", 0.4972, 0.4919, 0.6636], ["O", 0.3377, 0.6649, 0.6643], ["N", 0.2607, 0.4036, 0.7847], ["Zr", 0.3065, 0.7976, 0.7382], ["Zr", 0.3231, 0.3357, 0.6933], ["Ga", 0.4938, 0.0448, 0.7009], ["N", 0.1113, 0.7675, 0.8484], ["O", 0.6646, 0.836, 0.6622], ["O", 0.6429, 0.2076, 0.7212], ["O", 0.8247, 0.6536, 0.9027], ["O", 0.9559, 0.3184, 0.7097], ["N", 0.8271, 0.6667, 0.6696], ["Zr", 0.2273, 0.6539, 0.8733], ["Zr", 0.8106, 0.1995, 0.8748], ["O", 0.5044, 0.0223, 0.6609], ["O", 0.8804, 0.3583, 0.9068], ["Zr", 0.1077, 0.1115, 0.8732], ["N", 0.1485, 0.3228, 0.6659], ["N", 0.2349, 0.8554, 0.7784], ["O", 0.6686, 0.0337, 0.9014], ["O", 0.318, 0.1631, 0.6632], ["Zr", 0.8211, 0.484, 0.9303], ["Zr", 0.0778, 0.3747, 0.8026], ["O", 0.8945, 0.1829, 0.7877], ["Ga", 0.0043, 0.6921, 0.6879], ["N", 0.0011, 0.4962, 0.9597], ["N", 0.1043, 0.032, 0.7915], ["N", 0.6355, 0.7035, 0.7182], ["Zr", 0.356, 0.9856, 0.8619], ["Zr", 0.5998, 0.3403, 0.7546], ["Ga", 0.0102, 0.7732, 0.8831], ["O", 0.8414, 0.669, 0.9616], ["O", 0.0018, 0.52, 0.6624], ["O", 0.0847, 0.6682, 0.9058], ["Zr", 0.1997, 0.0108, 0.9351], ["Zr", 0.4855, 0.6643, 0.9294], ["O", 0.8444, 0.0131, 0.7175], ["O", 0.5093, 0.0083, 0.9619], ["O", 0.3455, 0.1805, 0.9635], ["O", 0.4252, 0.7515, 0.8959], ["Ga", 0.1657, 0.6636, 0.9437], ["N", 0.3108, 0.9869, 0.7167], ["N", 0.1118, 0.6453, 0.7193], ["O", 0.1549, 0.8375, 0.6625], ["O", 0.2819, 0.1985, 0.907], ["O", 0.1654, 0.15, 0.7147], ["O", 0.177, 0.8302, 0.9629], ["O", 0.649, 0.299, 0.7962], ["O", 0.097, 0.2246, 0.8323], ["Ga", 0.5156, 0.7453, 0.6901], ["O", 0.4857, 0.5021, 0.9613], ["O", 0.3782, 0.2106, 0.7671], ["N", 0.3141, 0.5032, 0.7163], ["O", 0.5662, 0.129, 0.8561], ["O", 0.7605, 0.8567, 0.7824], ["Ga", 0.7866, 0.2889, 0.6905], ["O", 0.1273, 0.5153, 0.8398], ["Zr", 0.6203, 0.3379, 0.8473], ["Zr", 0.5995, 0.8558, 0.8628], ["Ga", 0.4049, 0.8448, 0.7992], ["O", 0.0056, 0.5103, 0.7841], ["O", 0.3089, 0.9465, 0.9044], ["Ga", 0.9733, 0.1579, 0.6895], ["O", 0.8379, 0.1692, 0.9607], ["O", 0.8258, 0.1663, 0.6632], ["O", 0.6824, 0.7904, 0.9015], ["O", 0.0037, 0.0056, 0.6653], ["O", 0.5965, 0.5233, 0.7768], ["O", 0.7856, 0.5033, 0.7319], ["N", 0.0153, 0.9891, 0.961], ["Ga", 0.6645, 0.0128, 0.9429], ["Zr", 0.1437, 0.4954, 0.694], ["N", 0.0017, 0.8333, 0.7218], ["Zr", 0.9475, 0.5584, 0.8264], ["Zr", 0.9621, 0.644, 0.7536], ["N", 0.6552, 0.3585, 0.9583], ["O", 0.2076, 0.511, 0.9109]]}, "structure_after_r2scan": {"lattice_angstrom": [[9.228, 5.328, 0.0], [-9.228, 5.328, 0.0], [0.0, 0.0, 43.805]], "sites_fractional": [["Si", 0.998, 0.5024, 0.6249], ["Si", 0.1646, 0.8331, 0.6244], ["Si", 0.9984, 0.9993, 0.6263], ["Si", 0.1609, 0.3295, 0.6267], ["Si", 0.3349, 0.6671, 0.6264], ["Si", 0.3305, 0.1647, 0.6252], ["Si", 0.4987, 0.498, 0.6258], ["Si", 0.6654, 0.8341, 0.6253], ["Si", 0.4995, 0.0028, 0.625], ["Si", 0.6695, 0.3337, 0.6268], ["Si", 0.8286, 0.6655, 0.6285], ["Si", 0.8292, 0.1656, 0.625], ["C", 0.1678, 0.6673, 0.6117], ["C", 0.3307, 0.9993, 0.6109], ["C", 0.1641, 0.1653, 0.6114], ["C", 0.331, 0.4978, 0.6123], ["C", 0.4986, 0.8339, 0.6115], ["C", 0.5002, 0.3316, 0.6124], ["C", 0.6647, 0.6655, 0.612], ["C", 0.8335, 0.0005, 0.6117], ["C", 0.6663, 0.168, 0.6108], ["C", 0.8317, 0.5021, 0.6118], ["C", 0.9958, 0.8316, 0.6122], ["C", 0.9972, 0.3338, 0.6116], ["Si", 0.1673, 0.6668, 0.5682], ["Si", 0.3327, 0.9999, 0.568], ["Si", 0.1659, 0.1663, 0.5683], ["Si", 0.3328, 0.4994, 0.5687], ["Si", 0.4995, 0.8331, 0.5683], ["Si", 0.5003, 0.3328, 0.5686], ["Si", 0.6666, 0.6661, 0.5686], ["Si", 0.8337, 0.0002, 0.5683], ["Si", 0.6669, 0.1674, 0.568], ["Si", 0.8327, 0.5006, 0.5685], ["Si", 0.9984, 0.8327, 0.5686], ["Si", 0.9995, 0.3334, 0.5683], ["C", 0.1667, 0.5, 0.5539], ["C", 0.3333, 0.8333, 0.5539], ["C", 0.1667, 1.0, 0.5539], ["C", 0.3333, 0.3333, 0.5539], ["C", 0.5, 0.6667, 0.5539], ["C", 0.5, 0.1667, 0.5539], ["C", 0.6667, 0.5, 0.5539], ["C", 0.8333, 0.8333, 0.5539], ["C", 0.6667, 1.0, 0.5539], ["C", 0.8333, 0.3333, 0.5539], ["C", 0.0, 0.6667, 0.5539], ["C", 0.0, 0.1667, 0.5539], ["Si", 0.1667, 0.5, 0.5106], ["Si", 0.3333, 0.8333, 0.5106], ["Si", 0.1667, 1.0, 0.5106], ["Si", 0.3333, 0.3333, 0.5106], ["Si", 0.5, 0.6667, 0.5106], ["Si", 0.5, 0.1667, 0.5106], ["Si", 0.6667, 0.5, 0.5106], ["Si", 0.8333, 0.8333, 0.5106], ["Si", 0.6667, 1.0, 0.5106], ["Si", 0.8333, 0.3333, 0.5106], ["Si", 0.0, 0.6667, 0.5106], ["Si", 0.0, 0.1667, 0.5106], ["C", 0.1667, 0.6667, 0.4962], ["C", 0.3333, 0.0, 0.4962], ["C", 0.1667, 0.1667, 0.4962], ["C", 0.3333, 0.5, 0.4962], ["C", 0.5, 0.8333, 0.4962], ["C", 0.5, 0.3333, 0.4962], ["C", 0.6667, 0.6667, 0.4962], ["C", 0.8333, 0.0, 0.4962], ["C", 0.6667, 0.1667, 0.4962], ["C", 0.8333, 0.5, 0.4962], ["C", 0.0, 0.8333, 0.4962], ["C", 0.0, 0.3333, 0.4962], ["Si", 0.1667, 0.6667, 0.4531], ["Si", 0.3333, 0.0, 0.4531], ["Si", 0.1667, 0.1667, 0.4531], ["Si", 0.3333, 0.5, 0.4531], ["Si", 0.5, 0.8333, 0.4531], ["Si", 0.5, 0.3333, 0.4531], ["Si", 0.6667, 0.6667, 0.4531], ["Si", 0.8333, 0.0, 0.4531], ["Si", 0.6667, 0.1667, 0.4531], ["Si", 0.8333, 0.5, 0.4531], ["Si", 0.0, 0.8333, 0.4531], ["Si", 0.0, 0.3333, 0.4531], ["C", 1.0, 0.5, 0.4389], ["C", 0.1667, 0.8333, 0.4389], ["C", 0.0, 0.0, 0.4389], ["C", 0.1667, 0.3333, 0.4389], ["C", 0.3333, 0.6667, 0.4389], ["C", 0.3333, 0.1667, 0.4389], ["C", 0.5, 0.5, 0.4389], ["C", 0.6667, 0.8333, 0.4389], ["C", 0.5, 1.0, 0.4389], ["C", 0.6667, 0.3333, 0.4389], ["C", 0.8333, 0.6667, 0.4389], ["C", 0.8333, 0.1667, 0.4389], ["Si", 1.0, 0.5, 0.3957], ["Si", 0.1667, 0.8333, 0.3957], ["Si", 0.0, 0.0, 0.3957], ["Si", 0.1667, 0.3333, 0.3957], ["Si", 0.3333, 0.6667, 0.3957], ["Si", 0.3333, 0.1667, 0.3957], ["Si", 0.5, 0.5, 0.3957], ["Si", 0.6667, 0.8333, 0.3957], ["Si", 0.5, 1.0, 0.3957], ["Si", 0.6667, 0.3333, 0.3957], ["Si", 0.8333, 0.6667, 0.3957], ["Si", 0.8333, 0.1667, 0.3957], ["C", 0.1667, 0.6667, 0.3813], ["C", 0.3333, 0.0, 0.3813], ["C", 0.1667, 0.1667, 0.3813], ["C", 0.3333, 0.5, 0.3813], ["C", 0.5, 0.8333, 0.3813], ["C", 0.5, 0.3333, 0.3813], ["C", 0.6667, 0.6667, 0.3813], ["C", 0.8333, 0.0, 0.3813], ["C", 0.6667, 0.1667, 0.3813], ["C", 0.8333, 0.5, 0.3813], ["C", 0.0, 0.8333, 0.3813], ["C", 0.0, 0.3333, 0.3813], ["H", 0.1667, 0.6667, 0.3569], ["H", 0.3333, 0.0, 0.3569], ["H", 0.1667, 0.1667, 0.3569], ["H", 0.3333, 0.5, 0.3569], ["H", 0.5, 0.8333, 0.3569], ["H", 0.5, 0.3333, 0.3569], ["H", 0.6667, 0.6667, 0.3569], ["H", 0.8333, 0.0, 0.3569], ["H", 0.6667, 0.1667, 0.3569], ["H", 0.8333, 0.5, 0.3569], ["H", 0.0, 0.8333, 0.3569], ["H", 0.0, 0.3333, 0.3569], ["Si", 0.9988, 0.4959, 0.9993], ["Si", 0.1676, 0.8307, 0.001], ["Si", 0.0044, 0.9989, 0.9991], ["Si", 0.1679, 0.3314, 0.001], ["Si", 0.3353, 0.6684, 0.0007], ["Si", 0.336, 0.1692, 0.0012], ["Si", 0.4984, 0.4996, 0.9996], ["Si", 0.6674, 0.8336, 0.9987], ["Si", 0.5028, 0.002, 0.999], ["Si", 0.6649, 0.3364, 0.9972], ["Si", 0.8361, 0.6656, 1.0], ["Si", 0.836, 0.1671, 0.9994], ["C", 0.1667, 0.6641, 0.0142], ["C", 0.3348, 1.0, 0.0137], ["C", 0.1684, 0.1661, 0.0148], ["C", 0.3341, 0.5011, 0.0143], ["C", 0.5017, 0.8345, 0.014], ["C", 0.5011, 0.3355, 0.0143], ["C", 0.6677, 0.6663, 0.013], ["C", 0.8352, 0.9998, 0.0133], ["C", 0.6689, 0.1698, 0.0129], ["C", 0.8336, 0.4986, 0.0136], ["C", 0.0015, 0.8313, 0.0146], ["C", 0.0006, 0.3319, 0.0143], ["Si", 0.1662, 0.6658, 0.0575], ["Si", 0.3337, 0.9999, 0.0573], ["Si", 0.1666, 0.1662, 0.0576], ["Si", 0.3336, 0.5002, 0.0575], ["Si", 0.5006, 0.8338, 0.0572], ["Si", 0.5005, 0.334, 0.0573], ["Si", 0.6668, 0.6667, 0.0569], ["Si", 0.8335, 0.9999, 0.0568], ["Si", 0.6672, 0.1677, 0.0566], ["Si", 0.8331, 0.4993, 0.057], ["Si", 0.0001, 0.8328, 0.0575], ["Si", 0.9995, 0.3328, 0.0574], ["C", 0.1667, 0.5, 0.0717], ["C", 0.3333, 0.8333, 0.0717], ["C", 0.1667, 1.0, 0.0717], ["C", 0.3333, 0.3333, 0.0717], ["C", 0.5, 0.6667, 0.0717], ["C", 0.5, 0.1667, 0.0717], ["C", 0.6667, 0.5, 0.0717], ["C", 0.8333, 0.8333, 0.0717], ["C", 0.6667, 1.0, 0.0717], ["C", 0.8333, 0.3333, 0.0717], ["C", 0.0, 0.6667, 0.0717], ["C", 0.0, 0.1667, 0.0717], ["Si", 0.1667, 0.5, 0.115], ["Si", 0.3333, 0.8333, 0.115], ["Si", 0.1667, 1.0, 0.115], ["Si", 0.3333, 0.3333, 0.115], ["Si", 0.5, 0.6667, 0.115], ["Si", 0.5, 0.1667, 0.115], ["Si", 0.6667, 0.5, 0.115], ["Si", 0.8333, 0.8333, 0.115], ["Si", 0.6667, 1.0, 0.115], ["Si", 0.8333, 0.3333, 0.115], ["Si", 0.0, 0.6667, 0.115], ["Si", 0.0, 0.1667, 0.115], ["C", 0.1667, 0.6667, 0.1294], ["C", 0.3333, 0.0, 0.1294], ["C", 0.1667, 0.1667, 0.1294], ["C", 0.3333, 0.5, 0.1294], ["C", 0.5, 0.8333, 0.1294], ["C", 0.5, 0.3333, 0.1294], ["C", 0.6667, 0.6667, 0.1294], ["C", 0.8333, 0.0, 0.1294], ["C", 0.6667, 0.1667, 0.1294], ["C", 0.8333, 0.5, 0.1294], ["C", 0.0, 0.8333, 0.1294], ["C", 0.0, 0.3333, 0.1294], ["Si", 0.1667, 0.6667, 0.1724], ["Si", 0.3333, 0.0, 0.1724], ["Si", 0.1667, 0.1667, 0.1724], ["Si", 0.3333, 0.5, 0.1724], ["Si", 0.5, 0.8333, 0.1724], ["Si", 0.5, 0.3333, 0.1724], ["Si", 0.6667, 0.6667, 0.1724], ["Si", 0.8333, 0.0, 0.1724], ["Si", 0.6667, 0.1667, 0.1724], ["Si", 0.8333, 0.5, 0.1724], ["Si", 0.0, 0.8333, 0.1724], ["Si", 0.0, 0.3333, 0.1724], ["C", 1.0, 0.5, 0.1867], ["C", 0.1667, 0.8333, 0.1867], ["C", 0.0, 0.0, 0.1867], ["C", 0.1667, 0.3333, 0.1867], ["C", 0.3333, 0.6667, 0.1867], ["C", 0.3333, 0.1667, 0.1867], ["C", 0.5, 0.5, 0.1867], ["C", 0.6667, 0.8333, 0.1867], ["C", 0.5, 1.0, 0.1867], ["C", 0.6667, 0.3333, 0.1867], ["C", 0.8333, 0.6667, 0.1867], ["C", 0.8333, 0.1667, 0.1867], ["Si", 1.0, 0.5, 0.2299], ["Si", 0.1667, 0.8333, 0.2299], ["Si", 0.0, 0.0, 0.2299], ["Si", 0.1667, 0.3333, 0.2299], ["Si", 0.3333, 0.6667, 0.2299], ["Si", 0.3333, 0.1667, 0.2299], ["Si", 0.5, 0.5, 0.2299], ["Si", 0.6667, 0.8333, 0.2299], ["Si", 0.5, 1.0, 0.2299], ["Si", 0.6667, 0.3333, 0.2299], ["Si", 0.8333, 0.6667, 0.2299], ["Si", 0.8333, 0.1667, 0.2299], ["C", 0.1667, 0.6667, 0.2443], ["C", 0.3333, 0.0, 0.2443], ["C", 0.1667, 0.1667, 0.2443], ["C", 0.3333, 0.5, 0.2443], ["C", 0.5, 0.8333, 0.2443], ["C", 0.5, 0.3333, 0.2443], ["C", 0.6667, 0.6667, 0.2443], ["C", 0.8333, 0.0, 0.2443], ["C", 0.6667, 0.1667, 0.2443], ["C", 0.8333, 0.5, 0.2443], ["C", 0.0, 0.8333, 0.2443], ["C", 0.0, 0.3333, 0.2443], ["H", 0.1667, 0.6667, 0.2687], ["H", 0.3333, 0.0, 0.2687], ["H", 0.1667, 0.1667, 0.2687], ["H", 0.3333, 0.5, 0.2687], ["H", 0.5, 0.8333, 0.2687], ["H", 0.5, 0.3333, 0.2687], ["H", 0.6667, 0.6667, 0.2687], ["H", 0.8333, 0.0, 0.2687], ["H", 0.6667, 0.1667, 0.2687], ["H", 0.8333, 0.5, 0.2687], ["H", 0.0, 0.8333, 0.2687], ["H", 0.0, 0.3333, 0.2687], ["O", 0.3347, 0.6734, 0.9622], ["N", 0.64, 0.6984, 0.8405], ["Zr", 0.8512, 0.8293, 0.9344], ["Ga", 0.6584, 0.5481, 0.695], ["N", 0.5158, 0.8819, 0.7159], ["N", 0.4453, 0.7319, 0.7687], ["Zr", 0.4398, 0.5463, 0.7563], ["Zr", 0.6687, 0.9131, 0.7492], ["Zr", 0.9222, 0.009, 0.8097], ["Ga", 0.8403, 0.835, 0.7019], ["Ga", 0.1088, 0.8586, 0.8096], ["O", 0.0024, 0.1977, 0.8934], ["Zr", 0.195, 0.02, 0.7489], ["O", 0.6848, 0.3415, 0.6644], ["O", 0.6298, 0.3674, 0.8963], ["N", 0.6645, 0.8337, 0.9584], ["N", 0.4094, 0.8285, 0.8418], ["N", 0.9156, 0.6937, 0.7961], ["O", 0.9638, 0.9381, 0.848], ["O", 0.4965, 0.5085, 0.9029], ["O", 0.6031, 0.0104, 0.7835], ["Zr", 0.48, 0.3383, 0.9292], ["O", 0.5102, 0.3908, 0.7183], ["O", 0.4684, 0.3521, 0.8339], ["Ga", 0.6654, 0.6104, 0.876], ["Ga", 0.7228, 0.6694, 0.8041], ["Ga", 0.7409, 0.1762, 0.8049], ["O", 0.7627, 0.03, 0.84], ["O", 0.2659, 0.0808, 0.8446], ["N", 0.0342, 0.9294, 0.9038], ["O", 0.7831, 0.5453, 0.8485], ["N", 0.8431, 0.3251, 0.8365], ["O", 0.1652, 0.3263, 0.9638], ["Zr", 0.2983, 0.2406, 0.8066], ["Zr", 0.0405, 0.3333, 0.9317], ["Ga", 0.1793, 0.9935, 0.6869], ["O", 0.4973, 0.4898, 0.6637], ["O", 0.3388, 0.6616, 0.6646], ["N", 0.2693, 0.3964, 0.7845], ["Zr", 0.3105, 0.7913, 0.7386], ["Zr", 0.3245, 0.3313, 0.6933], ["Ga", 0.4977, 0.0384, 0.7011], ["N", 0.1169, 0.7619, 0.8485], ["O", 0.6694, 0.8363, 0.6622], ["O", 0.6454, 0.2048, 0.7208], ["O", 0.8263, 0.6495, 0.9026], ["O", 0.9568, 0.3157, 0.7096], ["N", 0.8287, 0.667, 0.6695], ["Zr", 0.23, 0.6525, 0.8734], ["Zr", 0.817, 0.1907, 0.8744], ["O", 0.5036, 0.0183, 0.661], ["O", 0.8749, 0.3456, 0.9068], ["Zr", 0.1163, 0.1073, 0.873], ["N", 0.1492, 0.3196, 0.6661], ["N", 0.2412, 0.8491, 0.7786], ["O", 0.6815, 0.0232, 0.9017], ["O", 0.3183, 0.1598, 0.6631], ["Zr", 0.8233, 0.4798, 0.9298], ["Zr", 0.0875, 0.3714, 0.8026], ["O", 0.9062, 0.1782, 0.7872], ["Ga", 0.006, 0.6887, 0.6877], ["N", 0.0003, 0.4922, 0.9595], ["N", 0.1099, 0.025, 0.7913], ["N", 0.6399, 0.6999, 0.7174], ["Zr", 0.3674, 0.9844, 0.8631], ["Zr", 0.6025, 0.3326, 0.754], ["Ga", 0.0102, 0.7687, 0.8821], ["O", 0.841, 0.666, 0.9617], ["O", 0.0017, 0.5166, 0.6626], ["O", 0.0787, 0.6579, 0.9052], ["Zr", 0.201, 0.0028, 0.9354], ["Zr", 0.4834, 0.6586, 0.9297], ["O", 0.8482, 0.0085, 0.7167], ["O", 0.5117, 0.0058, 0.9617], ["O", 0.3438, 0.1758, 0.9634], ["O", 0.4286, 0.7449, 0.895], ["Ga", 0.1654, 0.6564, 0.9429], ["N", 0.3139, 0.9792, 0.7166], ["N", 0.1158, 0.6443, 0.719], ["O", 0.1555, 0.8345, 0.6624], ["O", 0.2908, 0.1871, 0.9059], ["O", 0.1724, 0.1454, 0.715], ["O", 0.1755, 0.8235, 0.9627], ["O", 0.6534, 0.291, 0.7955], ["O", 0.1079, 0.221, 0.832], ["Ga", 0.5199, 0.7423, 0.6897], ["O", 0.4859, 0.4992, 0.9615], ["O", 0.3836, 0.2026, 0.7668], ["N", 0.313, 0.4958, 0.717], ["O", 0.5786, 0.1316, 0.8602], ["O", 0.7663, 0.8492, 0.7826], ["Ga", 0.7889, 0.2893, 0.6901], ["O", 0.1371, 0.5138, 0.8395], ["Zr", 0.6327, 0.3342, 0.8469], ["Zr", 0.6051, 0.8457, 0.8628], ["Ga", 0.4153, 0.8427, 0.799], ["O", 0.0116, 0.5042, 0.7832], ["O", 0.3059, 0.9279, 0.9044], ["Ga", 0.9722, 0.156, 0.6887], ["O", 0.8402, 0.1669, 0.9609], ["O", 0.8251, 0.1643, 0.663], ["O", 0.6796, 0.7763, 0.9019], ["O", 0.0021, 0.0016, 0.6652], ["O", 0.6035, 0.5177, 0.7764], ["O", 0.7894, 0.4994, 0.7308], ["N", 0.0166, 0.9856, 0.9607], ["Ga", 0.6673, 0.009, 0.9433], ["Zr", 0.1468, 0.4932, 0.6942], ["N", 0.0048, 0.8304, 0.7207], ["Zr", 0.9567, 0.5547, 0.8257], ["Zr", 0.9644, 0.6381, 0.7532], ["N", 0.6568, 0.3555, 0.958], ["O", 0.2067, 0.5127, 0.9124]]}, "definitions": "The barrier for holes is the channel's valence edge less the insulator's, and that for electrons is the insulator's conduction edge less the channel's. By our own rule, the glass's valence edge passes over one filled level for every 20 anions, which in oxides usually puts it 0.2 to 0.7 eV under the highest, and with nitrogen can put it further. Its conduction edge passes over up to as many empty levels that are spread over fewer than ten atoms.", "run_times": ["r²SCAN and HSE06 on the channel's crystal (8 atoms): 8 s on 16 vCPUs (Intel Xeon).", "melt, quench and vibrations of the glass with PET-MAD, 6 runs (110 atoms): 1,210 to 2,549 s each on 4 vCPUs (AMD EPYC, Intel Xeon).", "r²SCAN relaxation of the glass in the DFT code, 6 runs (110 atoms): 257 to 848 s each on 16 vCPUs (Intel Xeon).", "levels of the glass in the DFT code, once with HSE06 and twice with dielectric-dependent PBE0, 6 runs (110 atoms): 378 to 1,066 s each on 16 vCPUs (Intel Xeon).", "melt and quench of the insulator on the channel with PET-MAD, 10 runs (281 atoms): 705 to 1,694 s each on 16 vCPUs (AMD EPYC, Intel Xeon).", "r²SCAN relaxation of the stack in the DFT code, 10 runs (377 atoms): 244 to 441 s each on 16 vCPUs (Intel Xeon)."]}